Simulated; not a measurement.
{"formula": "V3CP", "space_group": "Cmcm", "property": "dilute substitutional solute", "of": {"solute": "Sb"}, "method": {"name": "r²SCAN supercell, relaxed in a fixed cell and corrected for its strain", "program": "dft", "known_error": "In pure non-magnetic metals, plain r²SCAN missed 22 measured heats of solution by 0.13 eV on average and up to 0.5, 32 changes of volume by 0.6 Å³ and up to 3.8, with transition metals' the worst, and 18 bindings with a vacancy by 0.07 eV and up to 0.2, and all three heats at saturation were 0.3 to 0.7 eV too high; no compound was checked."}, "notes": ["One atom of Sb took the place of one of P or V or C in a supercell of 60 atoms that repeats every 9.3 Å, and the atoms were relaxed in the fixed cell. Each of four unlike sites was calculated.", "An element's sites are numbered in the order in which the structure lists them."], "caution": "Some of these results are doubtful; see the notes after them.", "values": {"replaces": "P", "heat_of_solution_from_its_element_eV": 1.09, "chemical_potential_of_the_replaced_atom_for_that_heat_from_its_element_eV": -1.99, "heat_of_solution_at_saturation_eV": 1.32, "change_of_volume_Å3_per_solute_atom": 11.4}, "structure": {"cell": {"a": 3.108, "b": 9.623, "c": 7.479}, "sites": [["V", "4c", 0, 0.0641, 0.25], ["V", "8f", 0, 0.3648, 0.0551], ["C", "4a", 0, 0, 0], ["P", "4c", 0, 0.746, 0.25]], "relaxed_in": "r²SCAN", "starting_structure": "a calculated one from the Materials Project"}, "ground_state": {"method": "r²SCAN", "program": "dft", "energy_above_hull_meV_per_atom": 11, "magnetic_order": "none"}, "notes_on_the_results": {"notes": ["Its heat of solution on P is 1.09 eV, counted from rhombohedral Sb (space group R-3m). That is for the growth of the host that favours the solute most, with a chemical potential, counted from the element at 0 K, of −1.99 eV for P, in equilibrium with solid V₆C₅ from the Materials Project, solid V₃P from the Materials Project and solid V₁₈C₂P₉ from the Materials Project. The heat would be 5.17 eV on V2, 5.61 eV on C and 5.76 eV on V1, in the growth that favours each. At saturation the heat on P is 1.32 eV, with chemical potentials, counted from the elements at 0 K, of −0.23 eV for Sb and −1.99 eV for P, in equilibrium with solid V₆C₅ from the Materials Project, solid V₃P from the Materials Project, solid V₁₈C₂P₉ from the Materials Project and solid VSb from the Materials Project. The higher the heat at saturation, the less dissolves.", "With the Sb on P, relaxing moves the nearest atoms: 8 V by 0.12 to 0.38 Å outwards. The Sb ends 0.12 Å off the site, and as nearest neighbours has 8 V at 2.59 to 2.63 Å and 2 P at 3.04 Å. By the cell's stress and the host's bulk modulus, each atom of Sb would swell the crystal by 11.4 Å³, or 102% of a mean atom's volume. For the fixed cell's strain, 0.10 eV has been taken off its energy there. For a large misfit, larger cells changed the heats by up to 0.2 eV in our three tests, and may change them by more. This state has no moments, and no run started with one on the solute.", "On V2 the Sb would change the volume by +11.0 Å³, and has 2 C at 2.23 Å and 2 P at 2.62 Å. On C it would change the volume by +23.7 Å³, ends 0.59 Å off the site, and has 6 V at 2.32 to 2.54 Å and 1 P at 2.64 Å. On V1 it would change the volume by +9.9 Å³, and has 2 C at 2.10 Å and 2 P at 2.65 Å.", "No site between the atoms was calculated. Each cell was relaxed again after the Sb had been pushed 0.3 Å off its place, so that no symmetry could hold it. That lowered the cell's energy by 0.20 eV for the lone Sb on C, and the results above are for that form. A lower form may still have been missed. Zero-point motion and the entropy of vibrations are left out."]}, "run_times": {"this_property": ["Choice of a supercell: 2 s on 16 vCPUs (Intel Xeon).", "r²SCAN single point, 13 runs: from 23 s (10 atoms, 1,440 k-points) to 5.4 min (60 atoms, 240 k-points) on 16 vCPUs, summing to 19 min.", "r²SCAN relaxation in a fixed cell, 13 runs (60 atoms, 3×3×3 k-mesh): from 35 s (6 steps) to 81 s (9 steps) on 16 vCPUs, summing to 11 min.", "Together these used 7.8 vCPU-hours.", "Its runs, timed or not, include those on the perfect crystal, but not any shared ones behind its elements' energies and its competing phases."]}}